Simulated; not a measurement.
{"formula": "Y8Si3PTe4", "space_group": "R-3m", "property": "optical response and colour of a metal", "method": {"name": "r²SCAN+rVV10", "program": "dft", "known_error": "In our tests on 21 metals, its reflectance near 633 nm missed the measured one by 4 percentage points in the median, but by 19 to 28 in copper, TiN and AuAl₂, and in an earlier test by 38 in VN."}, "notes": ["The spectrum is that of independent particles, without local fields or spin–orbit coupling. The free electrons' damping isn't calculated, but taken as 0.1 eV. The transitions between bands are smeared by 0.1 eV, and their lifetimes, which would smooth peaks and dips, are left out.", "A reflectance is a flat surface's at normal incidence, and the colour is that of its mirror reflection in daylight. They and ε are means over polarisations. The film is free-standing and has that mean ε, and the sunlight is AM1.5G. The sphere is far smaller than the wavelength, and a value for a range is a mean over photon energy.", "The lowest plasmon is taken as the first energy at which ε₁ rises through zero with an ε₂ under 2, or under 5 if that zero is sharp. The strongest peak of energy loss can lie far higher."], "values": {"unscreened_plasma_energy_of_free_electrons_eV": 2.7, "least_unscreened_plasma_energy_over_polarisations_eV": 2.42, "polarisation_of_plasmon_and_onset": "across c", "lowest_plasmon_eV": 0.69, "interband_onset_eV": null, "width_of_clear_window_above_plasmon_eV": 0.0, "reflectance_percent": {"450 nm": 33, "550 nm": 35, "633 nm": 38, "650 nm": 39}, "permittivity_at_633_nm": {"ε1": 6.4, "ε2": 11}, "interband_ε2": {"0.5 eV": 0.57, "0.75 eV": 1.7, "1 eV": 3.9, "1.25 eV": 9.8, "1.5 eV": 12, "2 eV": 11, "3 eV": 8.5, "5 eV": 10}, "colour_CIELAB": {"L*": 66, "a*": 2, "b*": 4, "C*": 4}, "sunlight_absorbed_by_an_opaque_piece_percent": 63, "daylight_through_a_10_nm_film_percent": 42, "width_of_hyperbolic_range_eV": 0.0, "absorption_of_a_small_sphere_in_water_um2_per_um3": {"400 to 700 nm": 14, "700 to 1350 nm": 4.7}, "mean_interband_ε2_from_800_to_2500_nm": 5.8}, "structure": {"cell": {"a": 8.39, "c": 21.151}, "sites": [["Y", "6c", 0, 0, 0.2399], ["Y", "18h", 0.1667, 0.8333, 0.5722], ["Si", "9d", 0.5, 0, 0.5], ["P", "3b", 0, 0, 0.5], ["Te", "3a", 0, 0, 0], ["Te", "9e", 0.5, 0, 0]], "relaxed_in": "r²SCAN+rVV10", "starting_structure": "a calculated one from the Alexandria database"}, "ground_state": {"method": "r²SCAN+rVV10", "program": "dft", "energy_above_hull_meV_per_atom": 2, "magnetic_order": "none"}, "notes_on_the_results": {"notes": ["The free electrons' plasma energy is 2.70 eV (2.8 across c and 2.4 along c). The plasmon is given for light polarised across c, where the crystal conducts best. With the transitions between bands, the lowest plasmon lies at 0.69 eV, where that polarisation's ε₁ rises through zero and ε₂, with the free electrons' part, is 3.8. With such a loss a zero counts only if its width is under a fifth of its energy, and this one's width is 0.12 eV, which depends on the assumed damping. By axis, the lowest plasmons are: 0.69 eV across c and 0.64 eV along c.", "Up to 8 eV, the mean ε₂ of the transitions between bands has local peaks of 12 at 1.5 eV and 10 at 5.2 eV. For light polarised across c, the ε₂ of the transitions between bands is already over 1 at 0.3 eV, the lowest energy that is looked at, so no onset is given. But it falls under 1 higher up. Counting only energies below 5 eV, it stays there longest from 0.43 eV, and that stretch ends at 0.65 eV. It is over 1 at the plasmon, so no clear window, in which it would stay under 1, opens there.", "Between 0.5 and 5 eV, a small sphere of it in water absorbs with its most prominent peak at 0.63 eV, where its cross-section for each volume is 15 μm² per μm³ and ε is −4.0 + 4.0i for the polarisation that absorbs most. By 5 eV that cross-section has risen further, to 41. The sphere's plasmon needs ε₁ near −3.5 and a small ε₂.", "From 5.42 eV to 6.01 eV, ε₁ is negative for one polarisation and positive for another. But to count as hyperbolic it has to be larger in size than ε₂ in both, and no such range is 0.05 eV wide. Within that stretch it comes nearest at 5.51 eV, where ε is −1.1 + 11i across c and 0.84 + 7.9i along c."]}, "run_times": {"this_property": ["r²SCAN+rVV10 single point with independent-particle optics (16 atoms, 162 k-points, 81-point k-mesh for the optics, 245 bands, k·p interpolation between the k-points): 47 s on 16 vCPUs (AMD EPYC)."]}}